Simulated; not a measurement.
{"formula": "TiO2", "space_group": "P4_2/mnm", "property": "point defect", "of": {"defect": "Al on Ti's site"}, "method": {"name": "DD-RSH-CAM supercell at one k-point, with the atoms relaxed from where r²SCAN left them after a search in PBEsol, and corrected for its size, with r²SCAN's changes of energy in a larger supercell of 192 atoms", "program": "VASP 6.6.1, with our DFT code for the band gap and the permittivities, and pydefect 0.10.1 for the correction", "known_error": "Four deep acceptors' levels were 0.4 to 1.2 eV deeper than measured; those tests had no larger supercell and no relaxation in the hybrid."}, "notes": ["Charges from +1 to −1 were calculated, in a supercell of 78 atoms whose images lie 9.7 Å apart. There, at one mean-value k-point, away from Γ, VASP relaxed eleven defect structures with PBEsol, and then, with r²SCAN, the best at each charge that the defect held. A relaxation stops, often at its first step in the second functional, once it is predicted to gain under 4 meV more in the first or 8 meV in the second, and that gain is counted. One that runs out of steps may have up to 50 meV left. The size correction (after Kumagai and Oba) uses a static permittivity of over 200.", "This Al has no valence electron left to give once the defect's charge is −1, so at +1 the further holes are on the host's atoms, some of which may have formed a new bond. Only the nearest neighbours are listed, so longer bonds may be left out.", "The remaining notes are on the crystal's structure and ground state.", "A real form can lie above another if it is made at high pressure or temperature. DFT can also misrank two forms, as r²SCAN puts rutile above anatase, and hcp Co above bcc.", "The gap in r²SCAN is typically 20 to 30% too narrow, by our tests."], "caution": "Some of these results are doubtful; see the notes after them.", "values": {"host_band_gap_eV": 4.07, "stable_charges": null, "transition_levels": [{"charges": "+1/0", "above_valence_band_eV": null, "below_conduction_band_eV": null}, {"charges": "0/-1", "above_valence_band_eV": 1.0, "below_conduction_band_eV": 3.07}], "capture_of_a_carrier": {"charge_before": 0, "captures": "electron", "zero_phonon_line_eV": 3.07, "relaxation_energy_eV": 1.57, "mean_phonon_energy_meV": 60, "huang_rhys_factor": 26.1, "classical_barrier_to_nonradiative_capture_eV": 0.36, "emission_peak_if_radiative_eV": 1.5, "emission_width_at_300_K_eV": 0.8}}, "structure": {"cell": {"a": 4.597, "c": 2.954}, "sites": [["Ti", "2a", 0, 0, 0], ["O", "4f", 0.3046, 0.3046, 0]], "relaxed_in": "r²SCAN", "starting_structure": "a measured one from the Crystallography Open Database"}, "ground_state": {"method": "r²SCAN", "program": "our DFT code", "energy_above_hull_meV_per_atom": 14, "magnetic_order": "none"}, "notes_on_the_results": {"notes": ["VASP then relaxed the perfect cell and three of the defect's structures in DD-RSH-CAM, on the same lattice. The perfect cell's atoms moved by up to 0.01 Å, which gained 0.06 eV, and the defect's structures were given the same moves beforehand. The valence-band top is the perfect cell's highest level, moved by r²SCAN's step from its k-point to the true top. The gap of 4.07 eV is DD-RSH-CAM's by our DFT code on r²SCAN's structure, plus the 0.02 eV by which relaxing widened it at the cell's k-point. DD-RSH-CAM's share of exact exchange falls from 100% at short range to 14% at long range, which is the inverse of the crystal's electronic permittivity, and is half way between at 0.3 Å. Where a band edge is made of d levels whose shell isn't full, DD-RSH-CAM's gap can be far too wide: by 1 to 3 eV in the monoxides from MnO to NiO (Liu et al., 2020, J. Phys.: Condens. Matter 32, 015502). In our tests it is 0.7 eV too wide in TiO₂, whose shell is empty, and in LiCoO₂, whose cobalt has no moment, it is 6.5 eV where HSE06 gives 4.2.", "The study in r²SCAN has these doubts. At a charge of +1, but for the move of the valence-band top to HSE06's, holes are bound hardly more deeply than in the perfect crystal, if at all, and may lie on the host. So that charge isn't counted. Whether a charge more positive than −1 is stable isn't known, since that turns on an energy that this method can't give. The hybrid started only from its structures, so a level beside a charge of +1 isn't settled here either.", "With r²SCAN, VASP also relaxed the states that are stable or nearly so in a larger supercell, of 192 atoms whose images lie 13.0 Å apart, and corrected them likewise. That changed their energies by +0.06 eV at +1, 0.00 eV at 0 and +0.04 eV at −1. DD-RSH-CAM wasn't run in that cell, and its energies at those charges are given the same changes.", "As the Fermi level rises through the gap, the defect's charge seems to go from +1 to 0, then −1. (+1/0) isn't settled, and came out 0.74 eV above the valence-band top and 3.33 eV below the conduction-band bottom. (0/−1) lies 1.00 eV above the valence-band top and 3.07 eV below the conduction-band bottom.", "Counting from the valence-band top, the study from r²SCAN's energies, in HSE06's gap of 3.4 eV, has (+1/−1) at 0.22 eV. That puts (+1/−1) 3.17 eV below HSE06's conduction-band bottom. Not all of that study's levels are settled.", "At a charge of −1, it has 6 O at 1.91 to 1.98 Å, where Ti had 6 O at 1.94 to 1.99 Å. At a charge of 0, with one unpaired electron and 77% of the atoms' spin on one O, it has 6 O at 1.86 to 1.96 Å, where Ti had 6 O at 1.94 to 1.99 Å. At a charge of +1, it has 6 O at 1.81 to 1.97 Å, where Ti had 6 O at 1.94 to 1.99 Å, and one O atom has moved 0.9 Å off its site.", "The defect's own relaxation in DD-RSH-CAM gained 0.09 eV at +1, 0.10 eV at 0 and 0.02 eV at −1.", "At a charge of 0 the defect can capture an electron from the conduction-band bottom, which frees 3.07 eV. The atoms then move, by 2.7 amu^½ Å in mass-weighted distance, and give 1.57 eV to phonons, so the emission peaks at 1.50 eV. Of that relaxation, 0.32 eV is the correction for the cell's size, mostly for the ions' polarisation beyond it. The motion and its forces are only those within the cell. By the forces that set off that motion, the phonons' mean energy is 60 meV, and so the Huang–Rhys factor is 26. That makes the band 0.72 eV wide at half its height in the cold, and 0.80 eV at 300 K. The two states' parabolas cross 0.36 eV up, which is the classical barrier to capture without light. Any error in DD-RSH-CAM's gap passes into these energies. Stiff modes rule the phonons' mean energy, so the Huang–Rhys factor is a lower bound. This hybrid's light wasn't checked against measurement.", "The remaining notes are on the crystal's structure and ground state.", "The crystal lies 14 meV per atom above another structure of this formula, a measured one (COD 7206075) in space group I4_1/amd."]}, "run_times": {"this_property": ["Our DFT code, r²SCAN DFPT permittivity and Born charges with their ground state (6 atoms, 216 k-points, 216-point k-mesh for the density and further k-points of its own for the field's response): 11 s on 4 vCPUs (AMD EPYC).", "Our DFT code, RPA@r²SCAN dielectric matrix at one q-point with its ground state (6 atoms, 8 k-points, 560 empty bands, 150 eV screening cutoff): 6 s on 4 vCPUs (AMD EPYC).", "Our DFT code, DD-RSH-CAM single point (6 atoms, 200 k-points): 11 s on 16 vCPUs (AMD EPYC).", "Our DFT code, DD-RSH-CAM's screened stand-in single point with band energies (6 atoms, 200 k-points, bands at 3 k-points): 23 s on 16 vCPUs (AMD EPYC).", "Our DFT code, r²SCAN single point (6 atoms, 144 k-points): 5 s on 4 vCPUs (AMD EPYC).", "Our DFT code, HSE06 single point with band energies (6 atoms, 200 k-points, bands at 3 k-points): 17 s on 16 vCPUs (AMD EPYC).", "Our DFT code, r²SCAN single point with band energies (6 atoms, 490 k-points, bands at 4 k-points): 9 s on 4 vCPUs (Intel Xeon).", "Our DFT code, r²SCAN DFPT Γ-point phonons, permittivity and Born charges with their ground state (6 atoms, 216 k-points, 216-point k-mesh for the density and further k-points of its own for the field's response): 23 s on 4 vCPUs (AMD EPYC).", "Our DFT code, r²SCAN DFPT Γ-point phonons with their ground state (6 atoms, 882 k-points): 14 s on 16 vCPUs (AMD EPYC).", "pydefect, finite-size charge corrections, 21 runs: 2 to 5 s each on 4 vCPUs, summing to 54 s.", "Its runs, timed or not, include those on the perfect crystal, and the semilocal search for the defect's structures."]}}